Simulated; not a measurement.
{"formula": "AlP", "space_group": "F-43m", "property": "infrared spectrum", "method": {"name": "r²SCAN, from the harmonic vibrations at Γ and the Born charges", "program": "dft", "known_error": "In our tests of r²SCAN on 200 measured infrared and Raman lines of 41 crystals, half of the frequencies were within 1.6% and nine in ten within 7%, soft ones worst, but no intensity was compared with a measurement."}, "notes": ["By symmetry, the optical modes are T2, seen in both Raman and infrared spectra.", "The lines are at their harmonic, transverse frequencies. Stability away from Γ wasn't calculated. Intensities are areas, averaged over directions and for a mole of the formula as it's written. A relative one has the largest as 100. Only the main shares of the kinetic energy are given.", "The remaining notes are on the crystal's structure and ground state.", "The gap in r²SCAN is typically 20 to 30% too narrow, by our tests."], "structure": {"cell": {"a": 5.479}, "sites": [["Al", "4a", 0, 0, 0], ["P", "4c", 0.25, 0.25, 0.25]], "relaxed_in": "r²SCAN", "starting_structure": "a measured one from the Crystallography Open Database"}, "values": {"infrared_active_lines": 1, "strongest_line_cm-1": 439, "its_intensity_km_per_mol": 1024, "total_intensity_km_per_mol": 1024, "highest_polar_longitudinal_frequency_cm-1": 500, "lines": [{"frequency_cm-1": 439, "symmetry": "T2", "relative_intensity": 100, "raman_active": true, "kinetic_energy": "Al 53%, P 47%"}]}, "measured": ["Measured: zone-centre LO phonon 61.9 meV, or 499 cm⁻¹.", "Measured: zone-centre LO phonon 62.1 meV (zincblende).", "Measured: zone-centre LO phonon 62 meV (300 K)."], "ground_state": {"method": "r²SCAN", "program": "dft", "energy_above_hull_meV_per_atom": 0, "magnetic_order": "none"}, "notes_on_the_results": {"notes": ["The Born charges, as means over directions and each element's atoms, are 2.25 for Al and −2.25 for P. A flat surface's strongest phonon polariton, at which the permittivity is −1, lies at 493 cm⁻¹."]}, "run_times": {"this_property": ["r²SCAN DFPT Γ-point phonons, permittivity and Born charges with their ground state (2 atoms, 6×6×6 k-mesh, 6×6×6 k-mesh for the field's response in a reduced basis): 18 s on 4 vCPUs (Intel Xeon)."]}}